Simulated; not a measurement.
{"formula": "CeCuSn", "space_group": "P6_3/mmc", "property": "Mössbauer parameters", "of": {"nucleus": "119Sn"}, "method": {"name": "r²SCAN", "program": "dft", "known_error": "In our tests its isomer shifts missed 27 measured ones by 0.12 mm/s on average, and its splittings were typically a quarter off, and too large for tin(II)."}, "notes": ["The parameters are for atoms at rest. Velocities are for the γ ray of 23.87 keV. The splitting has the sign of eQVzz, for the excited level's tabulated quadrupole moment Q of −132 mb (Stone, IAEA, INDC(NDS)-0833, 2021).", "The hyperfine field rests on the calculated magnetic order, leaves out its orbital and dipolar parts, and isn't given as a value. At Sb in Pd₂MnSb it was 15% too large (Phys. Rev. C 13, OSTI 7362589).", "The isomer shift is against CaSnO₃ or SnO₂, from the density at the nucleus by a straight line that is fitted to the measured shifts of 27 sites. How well it ranks similar crystals hasn't been tested.", "Spin–orbit coupling is left out, which can move the gradients at and beside Ce and Sn. In our tests it moved some heavy elements' by next to nothing, and Bi's in Bi₂Se₃ by over half.", "The gradients are those of the magnetic state, whose order, uneven filling of the orbitals or slight distortion can give a site a gradient or an asymmetry that the structure's symmetry forbids.", "The remaining notes are on the crystal's structure and ground state.", "A real form can lie above another if it is made at high pressure or temperature. DFT can also misrank two forms, as r²SCAN puts rutile above anatase, and hcp Co above bcc.", "r²SCAN leaves the 4f electron of trivalent Ce at the Fermi level, which can make an insulator a metal. A partly filled 4f shell has several states in r²SCAN, and a calculation can end in one that is up to 0.1 eV per atom above the lowest.", "r²SCAN can give a metal moments that are too large, or that the real one lacks, and can choose the wrong order."], "caution": "The crystal's structure or ground state is in some doubt; see the notes after the results.", "values": {"sites": {"Sn": {"isomer_shift_mm_per_s": 1.7, "quadrupole_splitting_mm_per_s": 0.21, "Vzz_1e21_V_per_m2": -2.5, "asymmetry": 0, "Vzz_axis": "along c", "contact_hyperfine_field_T": null}}}, "structure": {"cell": {"a": 4.533, "c": 8.24}, "sites": [["Ce", "2a", 0, 0, 0], ["Cu", "2c", "1/3", "2/3", 0.25], ["Sn", "2d", "1/3", "2/3", 0.75]], "relaxed_in": "r²SCAN", "starting_structure": "a calculated one from the Materials Project"}, "ground_state": {"method": "r²SCAN", "program": "dft", "energy_above_hull_meV_per_atom": 9, "magnetic_order": "ferromagnetic", "kind_of_order_is_decided_in_this_method": false}, "notes_on_the_results": {"notes": ["At Sn the calculation gives a contact hyperfine field of −4.8 T, counted as positive along the crystal's net spin moment.", "By Löwdin's projections, Sn's valence shell holds 1.39 s and 3.44 p electrons, of which the p orbital along the axis of Vzz holds 1.19 electrons, and the two across it 1.13 each on average. These counts move charge from anions to cations, so they compare only between sites with like neighbours, and to about 0.03 electron. In our tests an imbalance of under 0.2 electron followed the gradient poorly. In a few test crystals an s electron was worth about +3.6 mm/s of shift, and a p electron −0.4.", "The remaining notes are on the crystal's structure and ground state.", "The crystal lies 9 meV per atom above another structure of this formula, one from OQMD in space group F-43m.", "The magnetic order is undecided, since the lowest states are too close to rank with confidence."]}, "run_times": {"this_property": ["r²SCAN single point with electric field gradients, 2 runs (6 atoms, spin-polarised): 48 s (1,568 k-points) and 86 s (3,240 k-points) on 16 vCPUs (AMD EPYC).", "r²SCAN single point (6 atoms, 864 k-points, spin-polarised): 2.1 min on 4 vCPUs (AMD EPYC).", "Together these used 44 vCPU-minutes."]}}